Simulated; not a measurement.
{"material": "Cr(110) on LaAlO₃(11−20) (rhombohedral perovskite structure)", "family": "metal films on oxides and halides", "design": {"metal": "Cr(110)", "substrate": "LaAlO3(11-20)"}, "interface": "Cr(110) on LaAlO₃(11−20) (rhombohedral perovskite structure)", "metal_structure": "bcc", "model": "A clean film on a clean face, at 0 K. It is strained to a common cell with at least six of its atoms to a layer, and never to a smaller one or a multiple of that, even where the two lattices match, so it usually meets the face at many different sites. The work of adhesion is the work to part them, or twice the metal's surface energy if that is less. The contact angle follows from it by the Young–Dupré equation.", "method": "r²SCAN+rVV10 with PAW at 450 eV, in our DFT code. The learned potential PET-MAD searched for the face's reconstruction and the film's placing, and DFT relaxed the lowest that it found, with the ceramic's lower half held and the film's outer layers rigid. There is no dipole correction. Each material's crystal and surface energy, and an insulator's band edges, were calculated once beforehand, and aren't among this design's timed runs.", "check_against_measurements": {"summary": "The work of adhesion was compared with published wetting, mostly read at second hand (Harding 1970, Ogino 1973, Li 1992, Gladkikh 2015, and others). Nearly all is of liquid drops, whose works were divided by 0.78, the median ratio of the liquids' measured tensions to the calculated surface energies. On 46 pairs, changes were 0.73 J/m² off, against 0.84 for predicting none, but changes of substrate alone were no better than predicting none, and Fe, Co and Ni on silica came out about 1 J/m² too low. So the least change is supported only for a change of metal. A single contact angle, fitted to all pairs, does better, at 0.60. Pairs that reacted in the laboratory were left out, though some are allowed here, such as Ti on MgO. The angle was not scored, and the height and the barrier are unchecked. Three pairs that were found later, on Y₂O₃ and BaTiO₃, were missed by 0.4 to 0.6 J/m², and leave those figures nearly as they are. Only 16 of the listed crystals were compared, so the rest are unchecked, as are films of Sb, Bi and compounds.", "properties": {"work of adhesion": {"bar": "missed, with an error in a change of 0.73 J/m² where at most 0.45 was allowed, and 73% of signs right where 80% were needed", "least_change_taken_as_resolved": "0.8 J/m²"}}, "failed": {"a work of adhesion's change between two substrates": "an error in a change of 0.68 J/m², against a bar of 0.45 and 0.60 for predicting no change"}}, "known_limit": "The work to part is the strained film's, while the metal's surface energy is the unstrained one. The contact angle, the cap on the work of adhesion and any interface energy therefore mix the two, and may be biased where the strain changes the film's area by over 5%, as it does in this cell. The size of that bias wasn't calculated.", "warnings": ["This method makes chromium far too magnetic, with 2.4 to 2.8 μB inside test films and a lattice constant of 2.945 Å in our DFT code, and 2.7 μB and 2.950 Å for the crystal in VASP, against a measured 0.62 μB and 2.884 Å (as quoted by Harris-Lee et al. 2021, arXiv:2103.02532). Held nonmagnetic, in cells of other strains, its surface energy was a quarter higher, and its work to part about 0.1 J/m² higher on three oxides and 1.0 higher on one nitride. So its values needn't be real chromium's.", "The pair was screened for reactions by a potential with no spin, which can miss this metal's."], "caution": "Some of these results are doubtful; see the notes after them.", "work_of_adhesion_J_per_m2": 1.89, "work_to_part_J_per_m2": 1.89, "work_to_part_before_sides_relax_J_per_m2": 2.71, "work_to_part_by_PET_MAD_J_per_m2": 1.87, "given_back_as_sides_relax_J_per_m2": {"film": 0.09, "ceramic": 0.73}, "contact_angle_degrees": 113, "metal_surface_energy_J_per_m2": 3.13, "ceramic_surface_energy_mean_of_both_faces_J_per_m2": 1.86, "first_layer_above_highest_ceramic_atom_angstrom": 1.48, "first_layer_to_nearest_ceramic_atom": {"Cr–O": {"least_angstrom": 2.01, "mean_angstrom": 2.18, "film_atoms": 6, "film_atoms_near_the_least": 6, "near_means_within_angstrom": 0.35}, "Cr–La": {"least_angstrom": 3.12, "mean_angstrom": 3.36, "film_atoms": 6, "film_atoms_near_the_least": 4, "near_means_within_angstrom": 0.35}, "Cr–Al": {"least_angstrom": 2.86, "mean_angstrom": 3.36, "film_atoms": 6, "film_atoms_near_the_least": 2, "near_means_within_angstrom": 0.35}}, "in_the_top_angstrom_of_a_cell_of_the_bare_face": "3 O and 2 La", "area_angstrom2": 40.4, "film_principal_strains": [0.0494, 0.0466], "angle_as_laid_between_film_shortest_in_plane_bond_and_face_shortest_repeat_degrees": 0.0, "k_mesh": [5, 4, 1], "electron_barrier_with_HSE06_edges_eV": 1.11, "ceramic_HSE06_gap_on_its_mesh_eV": 5.29, "barrier_range_over_the_middle_atoms_eV": 0.36, "barrier_definition": "The bulk's HSE06 conduction edge, lined up on the electrostatic potential at the slab's middle atoms, less the slab's r²SCAN+rVV10 Fermi level. The range is the span of those atoms' line-ups. That span is between single sites of a thin, relaxed slab, and isn't the mean's error. In 173 test designs the innermost atoms alone moved the mean by at most about 0.25 eV.", "bulk_HSE06_and_r2SCAN_edges_seconds_on_16_CPUs": 36, "crystals": ["LaAlO₃ is indexed in R-3c, with a = 5.353 Å, c = 13.077 Å, as DFT relaxed it. It started from the Crystallography Open Database's entry 1521190, which PET-MAD relaxed first."], "structure_relaxed_by_PET_MAD": {"cell_angstrom": [[-0.014, 5.344, 0.0], [-7.564, 0.0, 0.0], [0.0, 0.0, 28.448]], "elements": ["O", "O", "O", "La", "La", "Al", "Al", "O", "O", "O", "O", "O", "O", "La", "La", "Al", "Al", "O", "O", "O", "O", "O", "O", "La", "La", "Al", "Al", "O", "O", "O", "O", "O", "O", "La", "La", "Al", "Al", "O", "O", "O", "Cr", "Cr", "Cr", "Cr", "Cr", "Cr", "Cr", "Cr", "Cr", "Cr", "Cr", "Cr", "Cr", "Cr", "Cr", "Cr", "Cr", "Cr", "Cr", "Cr", "Cr", "Cr", "Cr", "Cr"], "positions_angstrom": [[-3.806, 1.671, 5.5], [-7.553, 3.668, 5.5], [-1.905, 5.341, 6.412], [-1.898, 2.67, 6.418], [-5.68, 2.669, 6.457], [-0.032, 5.124, 6.594], [-3.764, 0.216, 6.594], [-5.687, 5.342, 6.539], [-3.74, 3.911, 7.615], [-0.057, 1.429, 7.616], [-0.078, 4.144, 8.091], [-3.719, 1.197, 8.091], [-5.68, 2.671, 9.063], [-5.687, 5.342, 9.209], [-1.904, 5.342, 9.22], [-3.802, 2.677, 9.187], [-7.558, 2.665, 9.187], [-1.898, 2.671, 9.292], [-7.461, 1.261, 10.464], [-3.898, 4.082, 10.464], [-7.468, 3.933, 10.614], [-3.891, 1.41, 10.614], [-1.905, 5.342, 11.799], [-1.898, 2.673, 11.864], [-5.681, 2.674, 11.832], [-7.569, 5.339, 11.859], [-3.791, 0.003, 11.859], [-5.686, 5.339, 11.961], [-3.722, 3.947, 13.145], [-0.069, 1.389, 13.147], [-3.729, 1.245, 13.353], [-0.067, 4.088, 13.349], [-5.678, 2.669, 14.39], [-5.688, 5.343, 14.441], [-1.905, 5.344, 14.507], [-3.81, 2.688, 14.558], [0.015, 2.65, 14.558], [-1.896, 2.665, 14.572], [-7.451, 1.162, 15.84], [-3.906, 4.168, 15.842], [-3.547, 5.776, 17.135], [-0.732, 7.686, 17.206], [-5.715, 9.355, 17.225], [-3.092, 8.324, 17.205], [-0.254, 4.898, 17.135], [-5.678, 6.658, 17.23], [-4.374, 7.6, 19.0], [-1.921, 9.371, 18.986], [-6.923, 5.784, 19.019], [-1.9, 6.642, 18.986], [-7.007, 8.416, 19.0], [-4.444, 4.89, 19.016], [-3.168, 5.779, 20.865], [-0.652, 7.56, 20.865], [-5.699, 9.341, 20.865], [-3.175, 8.451, 20.865], [-0.645, 4.888, 20.865], [-5.692, 6.669, 20.865], [-4.433, 7.56, 22.948], [-1.917, 9.341, 22.948], [-6.95, 5.779, 22.948], [-1.91, 6.669, 22.948], [-6.957, 8.451, 22.948], [-4.427, 4.888, 22.948]]}, "structure_relaxed_by_DFT": {"cell_angstrom": [[-0.014, 5.344, 0.0], [-7.564, 0.0, 0.0], [0.0, 0.0, 28.448]], "elements": ["O", "O", "O", "La", "La", "Al", "Al", "O", "O", "O", "O", "O", "O", "La", "La", "Al", "Al", "O", "O", "O", "O", "O", "O", "La", "La", "Al", "Al", "O", "O", "O", "O", "O", "O", "La", "La", "Al", "Al", "O", "O", "O", "Cr", "Cr", "Cr", "Cr", "Cr", "Cr", "Cr", "Cr", "Cr", "Cr", "Cr", "Cr", "Cr", "Cr", "Cr", "Cr", "Cr", "Cr", "Cr", "Cr", "Cr", "Cr", "Cr", "Cr"], "positions_angstrom": [[-3.806, 1.671, 5.5], [-7.553, 3.668, 5.5], [-1.905, 5.341, 6.412], [-1.898, 2.67, 6.418], [-5.68, 2.669, 6.457], [-0.032, 5.124, 6.594], [-3.764, 0.216, 6.594], [-5.687, 5.342, 6.539], [-3.74, 3.911, 7.615], [-0.057, 1.429, 7.616], [-0.078, 4.144, 8.091], [-3.719, 1.197, 8.091], [-5.68, 2.671, 9.063], [-5.687, 5.342, 9.209], [-1.904, 5.342, 9.22], [-3.802, 2.677, 9.187], [-7.558, 2.665, 9.187], [-1.898, 2.671, 9.292], [-7.461, 1.261, 10.464], [-3.898, 4.082, 10.464], [-7.468, 3.933, 10.614], [-3.891, 1.41, 10.614], [-1.905, 5.344, 11.785], [-1.898, 2.671, 11.881], [-5.68, 2.671, 11.871], [-7.555, 5.338, 11.87], [-3.804, 0.005, 11.87], [-5.686, 5.343, 11.95], [-3.753, 3.935, 13.11], [-0.042, 1.407, 13.11], [-3.755, 1.229, 13.356], [-0.042, 4.113, 13.356], [-5.68, 2.672, 14.434], [-5.686, 5.343, 14.515], [-1.905, 5.343, 14.506], [-3.784, 2.726, 14.529], [-0.011, 2.616, 14.53], [-1.898, 2.67, 14.432], [-7.509, 1.184, 15.818], [-3.85, 4.157, 15.817], [-3.325, 5.736, 17.254], [-0.682, 7.676, 17.295], [-5.634, 9.354, 17.353], [-3.142, 8.349, 17.295], [-0.487, 4.945, 17.254], [-5.756, 6.67, 17.354], [-4.417, 7.552, 19.349], [-1.914, 9.362, 19.321], [-6.955, 5.791, 19.384], [-1.911, 6.663, 19.321], [-6.972, 8.472, 19.349], [-4.42, 4.89, 19.384], [-3.168, 5.786, 21.406], [-0.651, 7.567, 21.406], [-5.698, 9.348, 21.406], [-3.174, 8.457, 21.406], [-0.644, 4.895, 21.406], [-5.691, 6.676, 21.406], [-4.433, 7.567, 23.489], [-1.916, 9.348, 23.489], [-6.949, 5.786, 23.489], [-1.909, 6.676, 23.489], [-6.956, 8.457, 23.489], [-4.426, 4.895, 23.489]]}, "notes_on_the_results": {"warnings": ["The ceramic's top, from which the height is taken, is at its highest O, and 0.24 Å above the bare face's. Of the atoms in its outer 1 Å, 2 of 3 O have risen by 0.24 Å, 1 of 3 O has sunk by 0.23 Å and 2 of 2 La have sunk by 0.11 to 0.15 Å."]}, "run_times": ["search of a film's placings with PET-MAD (64 atoms): 41 s on 16 vCPUs (Intel Xeon).", "r²SCAN+rVV10 relaxation of a slab in our DFT code, 5 runs (24 to 64 atoms): 25 to 517 s each on 16 vCPUs (AMD EPYC, Intel Xeon).", "r²SCAN+rVV10 levels of a slab in our DFT code (64 atoms): 92 s on 16 vCPUs (AMD EPYC)."]}